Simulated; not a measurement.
{"formula": "Sc4AuC2", "space_group": "Cmcm", "property": "plasma frequency and Fermi velocity", "method": {"name": "r²SCAN", "program": "The DFT code and BoltzTraP2 26.3.1", "known_error": "In our tests on 28 metals, its plasma frequencies missed the measured ones by 13% in the median and were mostly too high, most of all in the magnets Fe and FeSn, at 1.7 and 2.6 times the measured."}, "notes": ["BoltzTraP2 interpolated the bands from 1440 irreducible k-points. The sums over the Fermi surface are at 300 K, without spin–orbit coupling. The plasma frequency is Drude's, unscreened. All electrons are taken to have one mean free path λ, which isn't calculated. Correlations that make electrons heavier are left out.", "These are the figures of the magnetic order that is given, and can change much with that order.", "The remaining notes are on the crystal's structure and ground state.", "r²SCAN can give a metal moments that are too large, or that the real one lacks, and can choose the wrong order."], "values": {"plasma_frequency_eV": 1.75, "rms_fermi_velocity_1e5_m_per_s": 1.88, "resistivity_times_mean_free_path_1e-16_ohm_m2": 35.0, "lowest_plasma_frequency_eV": 1.08, "highest_plasma_frequency_eV": 2.5, "resistivity_times_mean_free_path_along_best_axis_1e-16_ohm_m2": 20.8, "resistivity_times_mean_free_path_along_worst_axis_1e-16_ohm_m2": 62.3}, "structure": {"cell": {"a": 3.419, "b": 11.3, "c": 12.037}, "sites": [["Sc", "4a", 0, 0, 0], ["Sc", "4c", 0, 0.4236, 0.25], ["Sc", "8f", 0, 0.2613, 0.6012], ["Au", "4c", 0, 0.1136, 0.25], ["C", "8f", 0, 0.3652, 0.0618]], "relaxed_in": "r²SCAN", "starting_structure": "a calculated one from the Alexandria database"}, "ground_state": {"method": "r²SCAN", "program": "dft", "energy_above_hull_meV_per_atom": 72, "magnetic_order": "antiferromagnetic"}, "notes_on_the_results": {"notes": ["The plasma frequency is 2.50 eV along a, 1.35 along b and 1.08 along c, with a root mean square of 1.75. On their own k-mesh, these sums have 0.55 states per eV and atom at the Fermi level.", "The resistivity times λ is 20.8 × 10⁻¹⁶ Ω m² along a, 46.4 along b and 62.3 along c, with a harmonic mean of 35.0."]}, "run_times": {"this_property": ["r²SCAN single point with band energies, 13 runs (28 atoms, 240 k-points, spin-polarised): from 75 s (bands at 40 k-points) to 3.2 min (bands at 320 k-points) on 16 vCPUs (AMD EPYC), summing to 31 min.", "BoltzTraP2, band interpolation and Boltzmann transport, 5 runs (28 atoms, 30 bands): from 4 s (222 irreducible k-points) to 19 s (1,440 irreducible k-points) on 4 vCPUs (AMD EPYC), summing to 47 s.", "Together these used 8.4 vCPU-hours."]}}